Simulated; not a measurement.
{"film": "amorphous In–Ga–Mg oxide (In:Ga:Mg = 1:1:1)", "defect": "a proton", "series": "Protons in whole cells of amorphous oxides, from film to film", "method": "Plane-wave PAW DFT in our DFT code, at the one k-point (¼, ¼, ¼) and at the film's own fixed lattice. r²SCAN found the structures, with the middle of a smooth cutoff at 330 eV in the searches and then at 540 eV. HSE06, DD-PBE0 and HISS are single points at those structures, at 510 eV. DD-PBE0 has 1/ε∞ = 0.3 of exact exchange, by the film's calculated ε∞, and HISS is a double range-separated hybrid. An even number of electrons was relaxed without spin, and then tested for a lower magnetic state in r²SCAN, but not in the hybrids. \"HSE06, relaxed\" has each structure converged again in HSE06. The search alone was at the k-point (½, ½, ½). A site is named by the metals about its O in the perfect film. The proton was relaxed from three starts on every O, and from more on the lower ones, with no anneal of the film. The hydride was relaxed in holes throughout the cell, and again about the lowest. A minimum or a hop wasn't kept if its atoms that move over 0.5 Å are 20 or more, and form a chain across the cell, and so join their own images. A glass can relax for good when it's disturbed. So at low or limiting minima the defect was undone and the film relaxed, and any gain of over 0.05 eV was added back there, and at each minimum that is nearer to that film than to the first. That test can miss a gain, so a low site may still owe some of its depth to one. It can also find a gain that a form hadn't taken, which puts that form too high. At −1, H was also searched throughout the cell as a hydroxyl beside two electrons that metals trap, mostly by drawing two metals together as the O between them made way, or by making room for a lone pair on any Sn, Sb or Ge. That search was at (¼, ¼, ¼), and passed over any form whose undoing left the glass itself lower. Each such form has its own correction for images. It had no hops, so how fast it arises is unknown. Hops between those minima were then tried in rounds, the likeliest to carry the flow first, by nudged elastic bands or from guessed saddles, and each saddle was converged and relaxed down both sides. It gets the lesser of their gains, and lies no lower than either. A converged elastic band also joins its own ends, at its top, and a low one that failed to was run longer, with twice the images. A band can step over a narrow saddle or a gain, or pass through a minimum or a hop that spans the cell, and so may join its ends too low. The search paired only minima whose O lie within 3.5 Å in the perfect film, and tried at most two hops between two O. But the film can shift two O together, so a last stage also allowed pairs whose O lie further apart, and any hop that was guessed to be low. It tried those that were likely to lower the way across, in up to six rounds. The long-range barrier is the top of the lowest way that was found from a site to its own periodic image, over the cell's lowest site, without the zero-point energy. The diffusivity D is that of one defect in equilibrium on the whole periodic network, as the mean of three axes. The search aims at the lowest way in any direction, so D is often that of one channel, which repeats from cell to cell. Rates are from harmonic transition-state theory with quantum modes and no thermal expansion, times Skodje and Truhlar's tunnelling factor for a parabolic barrier. A prefactor is one saddle's rate divided by exp(−barrier/kT), so it includes the zero-point energy, which the barrier leaves out. Every method's rate has r²SCAN's prefactor, in which any other mode within 15 cm⁻¹ of zero counts as 15. The modes are the whole cell's, at the search's settings. A site's share of the time includes its vibrations' free energy, and a rate from the lowest site counts only for that site's share. Only the sites and saddles that matter most were converged at 540 eV, and have their own hybrids and modes. The rest keep the search's energies, moved as those moved on average, though a hybrid can reorder them by a few tenths of an eV. A step's free energy is never taken as lower than that of either end. Where unconverged minima more than halved D in that way, the weightiest were converged too. A missed hop would make D too low, and a missed deeper site too high. A real film also has rarer and deeper sites than one cell, and other defects that trap, so fewer defects should move more slowly there. A formation energy has the Fermi level at the same method's conduction edge, with the atoms at rest, counts O from ½O₂ and H from ½H₂, and has Kumagai and Oba's correction for a charge's images, as the mean over the cell's converged structures at that charge. The level is the Fermi level at which the lowest forms that were found at the two charges tie, wherever they lie in the cell. It's counted from that edge, so one in the gap is negative. D at the edge is for the Fermi level at the conduction edge, if the proton freely becomes the cell's lowest hydride or, where that was searched, its lowest hydroxyl beside two trapped electrons, which are assumed not to move. It counts H's own three modes in each. A hydride can in fact hop, which may raise it by several decades where the (+1/−1) level is in the gap, while a lower form at −1 would lower it. A metal counts as bonded to O and to H within 2.65 and 2.45 Å for In, 2.35 and 2.2 Å for Ga and 2.65 and 2.45 Å for Mg. A bond to O is broken or made if it passes that by 0.15 Å on both sides. Each quantity is over those cells that have it.", "film's_making": "The film is modelled by 6 cubic and periodic cells of 154 atoms, with no surface and no hydrogen of their own. They're fully oxidised (In at +3, Ga at +3, Mg at +2), so no cation dopes them, and they have no carriers. A learned potential cooled each from a melt, at 30 K/ps from 1,900 to 700 K, at no pressure. Its cations began mixed at random, and cells so small can't show whether they would separate. r²SCAN relaxed the cells to zero pressure, though a cube keeps a shear stress, mostly of 1 to 2 GPa, and aged them: it put a vacancy (neutral, and +2) or a proton at each O, or a hydride beside each metal atom, relaxed, undid that and relaxed again, and kept forms that were over 0.04 eV lower with no O–O or metal–metal bond. A wider search can still find lower ones. A sputtered or ALD film isn't made so, and its structure may differ.", "known_errors": {"sites": "The following tests are of the same methods in amorphous In–Ga–Zn oxides, and not in this film. In six cells of different compositions, r²SCAN's search for the proton went on with more starts at every O and about 70% more hops, which lowered the lowest site in one, by 0.06 eV. An anneal by a learned potential, of 32 ps at up to 900 K, then led to a deeper site in two, by 0.12 and 0.18 eV (9 and 15% of the long-range barrier), or in all six, by up to 0.5, if changes that span the cell count. None of those cells was of lowered density. Some of a site's depth in a hybrid may be a gain of the film's that r²SCAN lacks. The remaining tests were of defects at single sites in such films. Forms in five compositions were relaxed again in cells eight times as large, in r²SCAN at the lower cutoff and with no new search. Some bare vacancies then gave their electrons to the band, and fell by 0.4 to 1.5 eV (30% of r²SCAN's gap or more), so the small cell can hold forms that a film wouldn't. They were all three neutral ones whose filled level lay within 0.3 eV of the conduction edge, three of 13 from there to 0.7, and seven of nine at +1 within 0.6, but none of 13 deeper forms. With electrons kept at the defect, 39 levels moved by 0.05 eV (root mean square; 4% of that gap), and 81 formation energies by 0.06, but 20 others, in which more than five atoms move over 0.5 Å, by 0.18 (15%). At the same structures, 16 r²SCAN levels differed in VASP by 0.04 eV, and 40 formation energies by 0.07 (root mean squares; 3 and 5% of the gap). From each method's conduction edge, 29 levels lay on average 0.57 eV higher in r²SCAN than in the RPA with G₀W₀'s edge, and 0.40 higher in HSE06 (19 and 14% of G₀W₀'s gap). DD-PBE0's and HISS's differed from the RPA's by 2 and 5% of it (root mean squares), though their gaps are 17% wider. Those tests were made before the hydroxyl was searched at −1. With about twice the starts its energy stayed within 0.05 eV at 17 of 24 sites, fell at six, by up to 0.3 eV (about 25% of r²SCAN's gap), and rose at one, by 0.4. A site then also starts from the whole cell's other minima, which lowered about one in eight, by a median of 0.3 eV and up to 1.2. Others may be missed by as much. In cells eight times as large, 20 forms with two electrons trapped beside one H were relaxed again too. Five of the nine whose filled level lay over r²SCAN's conduction edge or within 0.3 eV of it gave them to the band, but none of 11 deeper ones. With their electrons kept, their levels moved by 0.05 eV (root mean square; 3% of r²SCAN's gap). With the hydroxyl, 13 r²SCAN levels differed in VASP by 0.02 eV (2% of the gap), and 11 lay on average 0.57 eV over the RPA's, HSE06's 0.36 over, DD-PBE0's 0.04 under and HISS's 0.06 over (19, 12, 1 and 2% of G₀W₀'s gap). The correction for images puts its whole charge at the H, which by a model of two point charges lowers its level by about 0.02 eV.", "diffusion": "The following tests are of the same methods in amorphous In–Ga–Zn oxides, and not in this film. In six cells of different compositions, r²SCAN's search went on with more starts at every O and about 70% more hops, but within its limits on which minima it pairs. That moved the barrier by at most 0.04 eV (3%), and D at 300 °C by at most 0.4 of a decade. An anneal by a learned potential, of 32 ps at up to 900 K, then led to a deeper site in two, by 0.12 and 0.18 eV (9 and 15% of the barrier, and about a decade in D), or in all six, by up to 0.5, if changes that span the cell count. In 14 cells the lowest site and the two weightiest saddles were converged again in a cell eight times as large, in r²SCAN at the lower cutoff and with no new search. The heights of 27 saddles moved by 0.12 eV (root mean square; 9% of the mean barrier), and by up to 0.3, while 1 didn't converge. None of those cells was of lowered density. Some of a site's depth in a hybrid may be a gain of the film's that r²SCAN lacks. The remaining tests were of single hops in such films. At the full cutoff and with opposite finite differences, 12 hops' r²SCAN prefactors moved by 0.08 of a decade (root mean square; 20%), but the harmonic approximation itself wasn't tested. At the same structures, 31 r²SCAN barriers differed in VASP by 0.05 eV (root mean square; 6%). Against the RPA at the same structures, 36 barriers of defects with H were on average 12% lower in r²SCAN, and 7 to 8% in HSE06 and DD-PBE0, while HISS's scattered by 12%. For 24 of bare vacancies, the root mean square difference was 5% in HSE06 and DD-PBE0, 10% in r²SCAN and 14% in HISS."}, "lab_check": {"sites": "Nothing that this method gives for defects in this film has been checked against measurements. Against six measured amorphous oxides with Sn or Mg, HSE06's gaps were on average 31% too narrow, and HISS's and DD-PBE0's 12 and 15% off (root mean squares). What follows is of the same method in oxides of In, Ga and Zn alone. We found no measured thermodynamic level or formation energy of this defect in an amorphous film, so those and their trends with composition are unchecked. r²SCAN and HSE06 make H a shallow donor in crystalline ZnO, In₂O₃ and β-Ga₂O₃, as H or muonium is observed to be, while DD-PBE0 and HISS put its (+1/−1) level 0.3 eV under β-Ga₂O₃'s conduction edge. In dense amorphous InGaZnO₄ each method makes the lowest H⁺ stabler than the lowest H⁻ up to the conduction edge, in all eight cells, and in HSE06 no neutral atom was stable at any of 58 sites, as measured carriers and muons imply. A hydroxyl beside two trapped electrons, which was searched after that check, is stabler than the cell's lowest H⁺ at the edge in one of them in DD-PBE0 and HISS, and in none in r²SCAN or HSE06. With no bar set, H⁻'s filled level there (at the 50 or so sites where it stood out from the valence band) was on average 27% shallower in HSE06 than a measured state that grows with H but may be OH's, and 3 to 6% deeper in HISS and DD-PBE0. Five of hydrogen's harmonic wavenumbers in crystalline ZnO and In₂O₃ were 5.3% from measured ones in r²SCAN (root mean square, with the stretches' anharmonicity taken out), which just misses our bar of 5%. HSE06's gap of amorphous InGaZnO₄ is 21% under measured ones, and DD-PBE0's and HISS's are 8 to 9% over.", "diffusion": "Nothing that this method gives for defects in this film has been checked against measurements. Against six measured amorphous oxides with Sn or Mg, HSE06's gaps were on average 31% too narrow, and HISS's and DD-PBE0's 12 and 15% off (root mean squares). What follows is of the same method in oxides of In, Ga and Zn alone. For H⁺ in crystalline In₂O₃, HSE06's diffusivity at 450 °C was 6 times the measured one, within our bar of 30 times, but its activation energy was 44% (0.21 eV) too high, which misses our bar of 25%. In amorphous InGaZnO₄, HSE06's diffusivity (a geometric mean of eight cells) was off from four measured ones by a factor of 12 (from the logarithms' root mean square), within the bar of 30, being about 12 times too low at 100 °C and 19 times too high at 400. Its activation energy was 54% (0.44 eV) over the slope through those four, which misses the bar of 25%, and the other methods' were 46 to 68% over. The search was widened after the first comparison, in which HSE06 had a factor of 14 and 61%. The four are from one study, by way of a later paper's figure, of films rich in H whose ratio we took to be 1:1:1, and don't lie on one line: deuterium's slope up to 200 °C is 0.89 eV, and H's from 300 °C is 1.29. In crystalline ZnO, where we set no bar as measured slopes disagree, HSE06's diffusivity at 300 °C was about 85 times two measured ones, which traps may lower. Models of films' anneals and transistors' drift that were built on like calculations have missed their tests against measurements."}, "density_g/cm³": 5.2, "cells": 6, "the level (+1/−1) between a cell's lowest forms, with H⁻ alone at −1, from the conduction edge, in eV": {"cells": 6, "mean": {"r²SCAN": 0.72, "HSE06": 0.6, "DD-PBE0": 0.12, "HISS": 0.27, "HSE06, relaxed": 0.56}, "standard_deviation": {"r²SCAN": 0.12, "HSE06": 0.13, "DD-PBE0": 0.14, "HISS": 0.17, "HSE06, relaxed": 0.13}, "least": {"r²SCAN": 0.59, "HSE06": 0.47, "DD-PBE0": -0.04, "HISS": 0.07, "HSE06, relaxed": 0.43}, "most": {"r²SCAN": 0.93, "HSE06": 0.82, "DD-PBE0": 0.34, "HISS": 0.51, "HSE06, relaxed": 0.79}}, "the level (+1/−1) between a cell's lowest forms, with the lower of H⁻ and a hydroxyl beside two trapped electrons, from the conduction edge, in eV": {"cells": 6, "mean": {"r²SCAN": 0.36, "HSE06": 0.19, "DD-PBE0": -0.27, "HISS": -0.06, "HSE06, relaxed": 0.14}, "standard_deviation": {"r²SCAN": 0.2, "HSE06": 0.19, "DD-PBE0": 0.19, "HISS": 0.22, "HSE06, relaxed": 0.19}, "least": {"r²SCAN": 0.09, "HSE06": -0.04, "DD-PBE0": -0.55, "HISS": -0.43, "HSE06, relaxed": -0.1}, "most": {"r²SCAN": 0.67, "HSE06": 0.48, "DD-PBE0": 0.02, "HISS": 0.22, "HSE06, relaxed": 0.43}}, "a cell's lowest formation energy at charge +1, with the Fermi level at the conduction edge, in eV": {"cells": 6, "mean": {"r²SCAN": -0.88, "HSE06": -0.77, "DD-PBE0": -0.31, "HISS": -0.5, "HSE06, relaxed": -0.73}, "standard_deviation": {"r²SCAN": 0.22, "HSE06": 0.24, "DD-PBE0": 0.25, "HISS": 0.29, "HSE06, relaxed": 0.24}, "least": {"r²SCAN": -1.24, "HSE06": -1.18, "DD-PBE0": -0.72, "HISS": -0.91, "HSE06, relaxed": -1.15}, "most": {"r²SCAN": -0.57, "HSE06": -0.48, "DD-PBE0": -0.02, "HISS": -0.19, "HSE06, relaxed": -0.45}}, "a cell's lowest formation energy at charge −1 as H⁻, with the Fermi level at the conduction edge, in eV": {"cells": 6, "mean": {"r²SCAN": 0.56, "HSE06": 0.43, "DD-PBE0": -0.08, "HISS": 0.05, "HSE06, relaxed": 0.39}, "standard_deviation": {"r²SCAN": 0.05, "HSE06": 0.08, "DD-PBE0": 0.1, "HISS": 0.13, "HSE06, relaxed": 0.08}, "least": {"r²SCAN": 0.49, "HSE06": 0.29, "DD-PBE0": -0.26, "HISS": -0.18, "HSE06, relaxed": 0.24}, "most": {"r²SCAN": 0.63, "HSE06": 0.5, "DD-PBE0": 0.01, "HISS": 0.17, "HSE06, relaxed": 0.47}}, "the long-range barrier at charge +1, in eV": {"cells": 6, "mean": {"r²SCAN": 1.44, "HSE06": 1.48, "DD-PBE0": 1.5, "HISS": 1.54, "HSE06, relaxed": 1.49}, "standard_deviation": {"r²SCAN": 0.29, "HSE06": 0.29, "DD-PBE0": 0.3, "HISS": 0.32, "HSE06, relaxed": 0.3}, "least": {"r²SCAN": 1.03, "HSE06": 1.08, "DD-PBE0": 1.11, "HISS": 1.19, "HSE06, relaxed": 1.09}, "most": {"r²SCAN": 1.89, "HSE06": 1.98, "DD-PBE0": 1.99, "HISS": 2.05, "HSE06, relaxed": 1.99}}, "D's activation energy from 100 to 400 °C, in eV": {"cells": 6, "mean": {"r²SCAN": 1.34, "HSE06": 1.39, "DD-PBE0": 1.42, "HISS": 1.5, "HSE06, relaxed": 1.39}, "standard_deviation": {"r²SCAN": 0.32, "HSE06": 0.34, "DD-PBE0": 0.34, "HISS": 0.35, "HSE06, relaxed": 0.35}, "least": {"r²SCAN": 0.91, "HSE06": 0.91, "DD-PBE0": 0.94, "HISS": 1.04, "HSE06, relaxed": 0.91}, "most": {"r²SCAN": 1.81, "HSE06": 1.95, "DD-PBE0": 1.99, "HISS": 2.05, "HSE06, relaxed": 1.96}}, "the formation energy at charge +1 at the top of the lowest way of hops across a cell, with the Fermi level at the conduction edge, in eV": {"cells": 6, "mean": {"r²SCAN": 0.56, "HSE06": 0.71, "DD-PBE0": 1.18, "HISS": 1.04, "HSE06, relaxed": 0.75}, "standard_deviation": {"r²SCAN": 0.1, "HSE06": 0.1, "DD-PBE0": 0.1, "HISS": 0.12, "HSE06, relaxed": 0.1}, "least": {"r²SCAN": 0.46, "HSE06": 0.61, "DD-PBE0": 1.1, "HISS": 0.9, "HSE06, relaxed": 0.64}, "most": {"r²SCAN": 0.71, "HSE06": 0.86, "DD-PBE0": 1.35, "HISS": 1.23, "HSE06, relaxed": 0.9}}, "log10 of D, in cm²/s, at 100 °C": {"cells": 6, "mean": {"r²SCAN": -19.4, "HSE06": -19.8, "DD-PBE0": -20.1, "HISS": -21.0, "HSE06, relaxed": -19.8}, "standard_deviation": {"r²SCAN": 3.3, "HSE06": 3.7, "DD-PBE0": 3.8, "HISS": 4.0, "HSE06, relaxed": 3.8}}, "log10 of D, in cm²/s, at 200 °C": {"cells": 6, "mean": {"r²SCAN": -15.5, "HSE06": -15.8, "DD-PBE0": -16.0, "HISS": -16.7, "HSE06, relaxed": -15.8}, "standard_deviation": {"r²SCAN": 2.4, "HSE06": 2.7, "DD-PBE0": 2.8, "HISS": 3.1, "HSE06, relaxed": 2.8}}, "log10 of D, in cm²/s, at 300 °C": {"cells": 6, "mean": {"r²SCAN": -13.1, "HSE06": -13.2, "DD-PBE0": -13.4, "HISS": -13.9, "HSE06, relaxed": -13.2}, "standard_deviation": {"r²SCAN": 1.8, "HSE06": 2.1, "DD-PBE0": 2.2, "HISS": 2.4, "HSE06, relaxed": 2.1}}, "log10 of D, in cm²/s, at 400 °C": {"cells": 6, "mean": {"r²SCAN": -11.3, "HSE06": -11.4, "DD-PBE0": -11.5, "HISS": -12.0, "HSE06, relaxed": -11.4}, "standard_deviation": {"r²SCAN": 1.4, "HSE06": 1.6, "DD-PBE0": 1.7, "HISS": 1.9, "HSE06, relaxed": 1.7}}, "log10 of D at the edge, in cm²/s, at 100 °C": {"cells": 6, "mean": {"r²SCAN": -19.4, "HSE06": -20.0, "DD-PBE0": -27.3, "HISS": -23.7, "HSE06, relaxed": -20.2}, "standard_deviation": {"r²SCAN": 3.3, "HSE06": 3.6, "DD-PBE0": 3.4, "HISS": 4.3, "HSE06, relaxed": 3.6}}, "log10 of D at the edge, in cm²/s, at 200 °C": {"cells": 6, "mean": {"r²SCAN": -15.5, "HSE06": -16.0, "DD-PBE0": -21.6, "HISS": -18.8, "HSE06, relaxed": -16.1}, "standard_deviation": {"r²SCAN": 2.4, "HSE06": 2.6, "DD-PBE0": 2.5, "HISS": 3.2, "HSE06, relaxed": 2.7}}, "log10 of D at the edge, in cm²/s, at 300 °C": {"cells": 6, "mean": {"r²SCAN": -13.1, "HSE06": -13.3, "DD-PBE0": -17.9, "HISS": -15.6, "HSE06, relaxed": -13.5}, "standard_deviation": {"r²SCAN": 1.8, "HSE06": 2.0, "DD-PBE0": 2.0, "HISS": 2.6, "HSE06, relaxed": 2.0}}, "log10 of D at the edge, in cm²/s, at 400 °C": {"cells": 6, "mean": {"r²SCAN": -11.3, "HSE06": -11.5, "DD-PBE0": -15.3, "HISS": -13.3, "HSE06, relaxed": -11.6}, "standard_deviation": {"r²SCAN": 1.4, "HSE06": 1.6, "DD-PBE0": 1.7, "HISS": 2.1, "HSE06, relaxed": 1.6}}, "r²SCAN's_energy_at_charge_+1,_over_its_cell's_mean,_by_the_metals_about_the_O_eV": {"In3": "-0.34, with a standard deviation of 0.26 over the 9 of 9 such O that have a value", "In2Mg": "-0.31, with a standard deviation of 0.35 over the 15 of 15 such O that have a value", "InMg3": "-0.23, with a standard deviation of 0.40 over the 12 of 12 such O that have a value", "InGaMg": "-0.18, with a standard deviation of 0.38 over the 44 of 44 such O that have a value", "In2Mg2": "-0.15, with a standard deviation of 0.30 over the 37 of 38 such O that have a value", "In2Ga": "-0.13, with a standard deviation of 0.23 over the 34 of 35 such O that have a value", "GaMg3": "-0.10, with a standard deviation of 0.32 over the 20 of 20 such O that have a value", "In3Mg": "-0.06, with a standard deviation of 0.33 over the 31 of 32 such O that have a value", "Ga2Mg": "-0.01, with a standard deviation of 0.31 over the 31 of 34 such O that have a value", "InGaMg2": "0.06, with a standard deviation of 0.37 over the 66 of 67 such O that have a value", "InGa2": "0.11, with a standard deviation of 0.38 over the 30 of 32 such O that have a value", "In2GaMg": "0.19, with a standard deviation of 0.42 over the 62 of 62 such O that have a value", "InGa2Mg": "0.21, with a standard deviation of 0.39 over the 37 of 39 such O that have a value", "In3Ga": "0.22, with a standard deviation of 0.32 over the 13 of 13 such O that have a value", "Ga2Mg2": "0.27, with a standard deviation of 0.30 over the 20 of 21 such O that have a value"}}